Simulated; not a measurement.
{"reaction": "[Cu(H₂O)₄]⁺ + C₃H₃NS ⇌ [Cu(C₃H₃NS)(H₂O)₃]⁺ + H₂O", "what": "Binding of C₃H₃NS, to give Cu(I) with 1 × thiazole, at a net charge of +1", "ligand": {"name": "thiazole", "as_a_neutral_molecule": "C₃H₃NS", "SMILES_without_its_movable_protons,_and_with_its_donors_numbered": "c1c[n:1]cs1"}, "about": "An equilibrium in water at 25 °C and infinite dilution, of the sort that decides what wet etches, cleans and polishes dissolve and keep in solution. A complex here has one central atom, and is given in its lowest form found, with whatever number of bound waters that has. Ions and ligands are crossed to fill series, so many of these species would really precipitate, polymerise or react further, or form too slowly to be seen, and none of that is considered.", "series": ["Binding of C₃H₃NS, to give M(I) with 1 × thiazole, at a net charge of +1", "Binding of L, with a charge of 0, to give Cu(I) with 1 × L, at a net charge of +1", "Binding of C₃H₃NS, to give Cu(I) with n × thiazole, at a net charge of +1"], "method": {"solvent": "There are two models of the water, both inside a continuum. The fuller one gives each solute 12 explicit outer waters, beyond any that are bound to its centre. The other has no outer waters. The continuum has no hydrogen bonds, and hydrates small or highly charged ions too weakly, so without outer waters a reaction that neutralises charge is often too favourable by many powers of ten.", "structures": "The learned potential OrbMol-v2, with a cheap continuum and corrections from DFT, searched the number of bound waters, the donors, the protons' places, the shape and the conformation. The lowest forms were then relaxed in B3LYP-D4 by PySCF, in C-PCM water with SMD's radii, with def2-SVP on H to F, def2-TZVP on heavier atoms (less the main groups' f functions), and diffuse functions on N, chalcogens and halogens. They were ranked by their free energy in ωB97M-V, the main method, less 8 kJ/mol for each bound water, which is our estimate of its gain from outer waters. The lowest was given outer waters, as were any close second and any likely form with one or two more bound waters, which may last only among outer ones. The lowest of those was then taken, by that method and the potential's vibrations, or by DFT's own where those were in doubt. It's used in every method. The model with no outer waters uses the form from which that cluster was begun, which needn't be its own lowest. Except under its clusters, a species is described below as it is with no outer waters.", "outer_waters": "The learned potential searched about 250 arrangements of the outer waters on that form, and B3LYP-D4 relaxed the whole of the likeliest cluster in which the solute keeps its protons and ligands. Its vibrations are from one-sided differences of DFT's forces, less the potential's estimate of their anharmonic error. A solute X has the chemical potential of X(H₂O)₁₂, less that of (H₂O)₁₂ at a twelfth of the liquid's concentration. One minimum so stands for the liquid's many arrangements. Bound waters may come off as it relaxes, which leaves more than 12 outer ones, and those further ones are subtracted at water's own chemical potential. The solute's conformation isn't searched again among the waters, so it may keep an inner hydrogen bond that they would really open. A free ligand, or an ion with only water's ligands, usually has the mean of two or three independent searches. Any CCSD(T) value with outer waters is ωB97M-V's, plus what CCSD(T) changes in the reaction without them, in which each proton is for this counted as H₃O⁺ less H₂O. There is none if a species has another form among the waters.", "free_energies": "All methods share the terms for nuclear motion: a rigid rotor with B3LYP-D4's unscaled harmonic vibrations, from differences of its forces, with Grimme's free-rotor entropy for modes under about 100 cm⁻¹. Small imaginary wavenumbers, which waters' nearly free turns often give, count as real. The terms include the spin's multiplicity and the symmetry number, which for a complex and its clusters is that of its donors on the nearest ideal polyhedron, halved if it's chiral and its ligand isn't. A linear complex has the whole molecule's, if that is larger. Other forms, conformers and orbital degeneracy aren't counted. Solutes are at 1 mol/L, and water is the pure liquid.", "energies": "Final energies are single points by PySCF, in the def2-TZVPD basis with density fitting, in SMD's continuum of water at 25 °C, with SMD18's radii for Br and I and at least 2 Å for each metal. Elements past Kr have def2's scalar-relativistic core potentials, and there is no other relativity, no spin–orbit coupling and no counterpoise correction. The second continuum is C-PCM, with 1.2 times the van der Waals radii (1.32 Å for H, and at least 2.4 Å for metals) and no surface tensions. The values in a vacuum are on the same structures. There most ions with two or more negative charges don't bind their last electrons, which only the basis holds in. CCSD(T) is a composite estimate of its basis limit in a vacuum, with ωB97M-V's solvation energy added: Hartree–Fock in quadruple zeta, MP2's correlation extrapolated from triple and quadruple zeta (both by PySCF), and Psi4's DLPNO-CCSD(T) less its local MP2 in triple zeta, with its normal cut-offs, but for a tight one on pairs and looser ones on triples. The bases are jun-cc-pV(n+d)Z for H, B to F and Al to Cl, cc-pwCVnZ for the d block, and aug-cc-pwCVnZ less its highest diffuse shell for the heavier p block, with core potentials from Cu on. The d block's outer cores and the heavier p block's d shells are correlated, and other cores are frozen. On 14 small reactions of ours, the local approximation was 0.014 eV (0.6% of their mean size) from canonical CCSD(T) on average, and at most 0.04 eV (3%), and bound every complex a little too weakly.", "water": "With outer waters, a water molecule's chemical potential is the step from (H₂O)₁₂ to (H₂O)₁₃, by the means of about 16 searches of each. Without them, it's that of one molecule in the continuum, at 55.34 mol/L.", "properties": "Charges, spins and Wiberg's bond orders are of ωB97M-V's orbitals in SMD, in intrinsic atomic orbitals that are built on the free atoms' Hartree–Fock orbitals. The frontier levels are that calculation's too, where the lowest empty one is often a diffuse state, and the dipole is about the centre of mass.", "tests": "Of 464 species that were searched again with twice the starts, 13 came out over 14 kJ/mol lower with outer waters, which is 2.5 powers of ten in a constant, and 13 as much higher. The largest fall was 25 kJ/mol. Of 925 searches of outer waters on ions that had several, 1 ended over 25 kJ/mol above their middle one, or the lower of two. Such a stray is left out, but wouldn't be noticed in a complex with a ligand, which nearly always has only one. In 189 reactions with no outer waters, ωB97M-V/def2-QZVPPD was 2.9 kJ/mol from the main method on average (4.2% of their free energies' mean size). In 189 reactions with no outer waters, ωB97M-V by Psi4 was 0.9 kJ/mol from the main method on average (1.3% of their free energies' mean size).", "runs": "The runs below include those on rival forms, whose warnings needn't apply to the forms that are used."}, "results": [{"model": "with 12 outer waters", "equation": "[Cu(H₂O)₄]⁺ + C₃H₃NS ⇌ [Cu(C₃H₃NS)(H₂O)₃]⁺ + H₂O", "known_error": "Against 553 binding constants that were measured, or follow from measured constants, ωB97M-V's values with 12 outer waters were 2.5 powers of ten off on average (50% of their mean size), with a mean error of +1.8. The other methods' average misses were: PBE0-D3(BJ) 3.3, r²SCAN-D4 2.9, CCSD(T) 2.5 (on 131). Between like-charged cases that differ only in the ion or the ligand, the 2741 changes were off by 67% of their measured mean size, and 92% of the 1754 of a power of ten or more had the right sign. Within one oxidation state, the 2708 changes were off by 67% of their measured mean size, and 92% of the 1736 of a power of ten or more had the right sign. The check of ωB97M-V, whose marks were 2 powers of ten, 50% and 85%, was missed. For the 270 with a ligand that we class, like this one, as binding by one donor, the mean error was +0.3, with a standard deviation of 1.9. For the 8 with this case's charges, the mean error was +0.3, with a standard deviation of 1.5. For the 5 with this ion, the mean error was −1.1, with a standard deviation of 1.3. Too few have this ligand to give an error for those.", "scatter": "Independent searches of one solute's outer waters scatter by about 6 kJ/mol, which here is a standard deviation of about 1.4 in the value.", "log₁₀ K of binding": {"ωB97M-V": 5.2, "PBE0-D3(BJ)": 5.3, "r²SCAN-D4": 6.8, "CCSD(T)": 6.2}, "agreement": "The 4 methods agree in sign, and span 1.6, or 31% of ωB97M-V's value. They share the structures and the model of the water, whose errors aren't in that spread."}, {"model": "with no outer waters", "equation": "[Cu(H₂O)₄]⁺ + C₃H₃NS ⇌ [Cu(C₃H₃NS)(H₂O)₃]⁺ + H₂O", "known_error": "Against 553 binding constants that were measured, or follow from measured constants, ωB97M-V's values with no outer waters were 9.3 powers of ten off on average (185% of their mean size), with a mean error of +9.3. The other methods' average misses were: PBE0-D3(BJ) 10.0, r²SCAN-D4 10.1, LC-ωPBE-D3(BJ) 10.4, CCSD(T) 9.1 (on 188). Between like-charged cases that differ only in the ion or the ligand, the 2741 changes were off by 121% of their measured mean size, and 93% of the 1754 of a power of ten or more had the right sign. Within one oxidation state, the 2708 changes were off by 120% of their measured mean size, and 93% of the 1736 of a power of ten or more had the right sign. The check of ωB97M-V, whose marks were 2 powers of ten, 50% and 85%, was missed. For the 270 with a ligand that we class, like this one, as binding by one donor, the mean error was +6.9, with a standard deviation of 5.1. For the 8 with this case's charges, the mean error was +3.2, with a standard deviation of 1.3. For the 5 with this ion, the mean error was +1.9, with a standard deviation of 2.8. Too few have this ligand to give an error for those.", "log₁₀ K of binding": {"ωB97M-V": 2.8, "PBE0-D3(BJ)": 3.8, "r²SCAN-D4": 5.5, "LC-ωPBE-D3(BJ)": 4.4, "CCSD(T)": 3.8}, "agreement": "The 5 methods agree in sign, and span 2.7, or 96% of ωB97M-V's value. They share the structures and the model of the water, whose errors aren't in that spread.", "in_another_continuum": {"ωB97M-V in C-PCM": 3.6}}], "free_energy's_parts_kJ_per_mol": {"ωB97M-V energy in a vacuum": -63.1, "ωB97M-V SMD solvation": 25.8, "B3LYP-D4 nuclear motion, with spin and symmetry": 21.5, "total with no outer waters": -15.8, "ωB97M-V change to the model with outer waters": -14.0, "total with 12 outer waters": -29.9}, "species": [{"species": "[Cu(H₂O)₄]⁺", "spin": "singlet", "coordination_number": 4, "shape": "tetrahedral", "bonds_to_the_centre": [{"donor": "H₂O", "B3LYP-D4_lengths_Å": [2.13, 2.135, 2.158, 2.171], "ωB97M-V_bond_orders": [0.12, 0.11, 0.1, 0.1]}], "ωB97M-V_charges_e": {"Cu": 0.76, "H₂O, on average": 0.06}, "most_positive_proton": {"on": "O", "ωB97M-V_charge_e": 0.43, "B3LYP-D4_bond_length_Å": 0.97}, "ωB97M-V_levels_eV": {"highest filled": -8.526, "lowest empty": 0.333}, "ωB97M-V_dipole_D": 4.19, "ωB97M-V_SMD_solvation_energy_kJ_per_mol": -285.2, "CCSD_T1_diagnostic": 0.0129, "B3LYP-D4_zero_point_energy_kJ_per_mol": 247.7, "B3LYP-D4_symmetric_stretch_of_the_bonds_to_the_centre_cm⁻¹": 277, "symmetry_number": 12, "searched": {"relaxations by the learned potential": 264, "constitutions ranked by DFT": 9, "forms that DFT began to relax": 6}, "other_forms": [{"form": "[Cu(H₂O)₃]⁺", "spin": "singlet", "shape": "T-shaped", "donors": {"H₂O": 3}, "free_energy_above_it_with_no_outer_waters_kJ_per_mol": {"ωB97M-V": -3.2, "PBE0-D3(BJ)": -3.8, "r²SCAN-D4": -4.4, "LC-ωPBE-D3(BJ)": -6.5}}, {"form": "[Cu(H₂O)₂]⁺", "spin": "singlet", "shape": "linear", "donors": {"H₂O": 2}, "free_energy_above_it_with_no_outer_waters_kJ_per_mol": {"ωB97M-V": -0.9, "PBE0-D3(BJ)": -2.3, "r²SCAN-D4": 0.8, "LC-ωPBE-D3(BJ)": -6.2}}], "forms_compared_with_outer_waters": {"about": "Each is from its own search, and as DFT left it. Their free energies are by ωB97M-V and the learned potential's vibrations, and are unsure by about 10 kJ/mol. ", "forms": [{"form": "[Cu(H₂O)₄]⁺", "spin": "singlet", "shape": "tetrahedral", "donors": {"H₂O": 4}, "free_energy_kJ_per_mol": 0}, {"form": "[Cu(H₂O)₃]⁺", "spin": "singlet", "shape": "trigonal planar", "donors": {"H₂O": 3}, "free_energy_kJ_per_mol": 6}]}, "its_clusters_with_outer_waters": [{"hydrogen_bonds_given_to_the_outer_waters": 8, "hydrogen_bonds_taken_from_them": 4, "ωB97M-V_charge_on_them_e": 0.31, "B3LYP-D4_bonds_to_the_centre_Å": {"H₂O": [2.062, 2.175, 2.176, 2.201]}, "ωB97M-V_chemical_potential_less_that_with_no_outer_waters_kJ_per_mol": -1.8}, {"hydrogen_bonds_given_to_the_outer_waters": 8, "hydrogen_bonds_taken_from_them": 4, "ωB97M-V_charge_on_them_e": 0.32, "B3LYP-D4_bonds_to_the_centre_Å": {"H₂O": [2.064, 2.183, 2.183, 2.208]}, "ωB97M-V_chemical_potential_less_that_with_no_outer_waters_kJ_per_mol": -3.8}]}, {"species": "C₃H₃NS", "spin": "singlet", "ωB97M-V_most_negative_donor's_charge_e": -0.42, "ωB97M-V_levels_eV": {"highest filled": -9.382, "lowest empty": 1.013}, "ωB97M-V_dipole_D": 2.37, "ωB97M-V_SMD_solvation_energy_kJ_per_mol": -18.1, "CCSD_T1_diagnostic": 0.0145, "B3LYP-D4_zero_point_energy_kJ_per_mol": 144.3, "symmetry_number": 1, "searched": {"relaxations by the learned potential": 88, "constitutions ranked by DFT": 1, "forms that DFT began to relax": 1}, "its_clusters_with_outer_waters": [{"hydrogen_bonds_given_to_the_outer_waters": 0, "hydrogen_bonds_taken_from_them": 2, "ωB97M-V_charge_on_them_e": -0.11, "ωB97M-V_chemical_potential_less_that_with_no_outer_waters_kJ_per_mol": 28.2}, {"hydrogen_bonds_given_to_the_outer_waters": 0, "hydrogen_bonds_taken_from_them": 1, "ωB97M-V_charge_on_them_e": -0.1, "ωB97M-V_chemical_potential_less_that_with_no_outer_waters_kJ_per_mol": 24.1}, {"hydrogen_bonds_given_to_the_outer_waters": 0, "hydrogen_bonds_taken_from_them": 1, "ωB97M-V_charge_on_them_e": -0.09, "ωB97M-V_chemical_potential_less_that_with_no_outer_waters_kJ_per_mol": 25.8}]}, {"species": "[Cu(C₃H₃NS)(H₂O)₃]⁺", "spin": "singlet", "coordination_number": 4, "shape": "distorted tetrahedral", "bonds_to_the_centre": [{"donor": "ring N of C₃H₃NS", "B3LYP-D4_lengths_Å": [1.952], "ωB97M-V_bond_orders": [0.22]}, {"donor": "H₂O", "B3LYP-D4_lengths_Å": [2.165, 2.177, 2.272], "ωB97M-V_bond_orders": [0.1, 0.1, 0.07]}], "ωB97M-V_charges_e": {"Cu": 0.74, "C₃H₃NS": 0.1, "H₂O, on average": 0.05}, "most_positive_proton": {"on": "O", "ωB97M-V_charge_e": 0.428, "B3LYP-D4_bond_length_Å": 0.97}, "ωB97M-V_levels_eV": {"highest filled": -8.563, "lowest empty": 0.498}, "ωB97M-V_dipole_D": 4.84, "ωB97M-V_SMD_solvation_energy_kJ_per_mol": -246.7, "CCSD_T1_diagnostic": 0.0151, "B3LYP-D4_zero_point_energy_kJ_per_mol": 334.9, "symmetry_number": 3, "searched": {"relaxations by the learned potential": 132, "constitutions ranked by DFT": 5, "forms that DFT began to relax": 6}, "other_forms": [{"form": "[Cu(C₃H₃NS)(H₂O)₂]⁺", "spin": "singlet", "shape": "T-shaped", "donors": {"ring N of C₃H₃NS": 1, "H₂O": 2}, "free_energy_above_it_with_no_outer_waters_kJ_per_mol": {"ωB97M-V": -7.9, "PBE0-D3(BJ)": -8.3, "r²SCAN-D4": -2.7, "LC-ωPBE-D3(BJ)": -10.7}}, {"form": "[Cu(C₃H₃NS)(H₂O)]⁺", "spin": "singlet", "shape": "linear", "donors": {"ring N of C₃H₃NS": 1, "H₂O": 1}, "free_energy_above_it_with_no_outer_waters_kJ_per_mol": {"ωB97M-V": -12.7, "PBE0-D3(BJ)": -14.0, "r²SCAN-D4": -3.0, "LC-ωPBE-D3(BJ)": -17.6}}], "B3LYP-D4_harmonic_wavenumbers_cm⁻¹": "14 27 43 53 66 79 84 96 108 112 159 190 212 214 292 316 343 378 392 461 466 477 626 640 738 787 809 874 921 924 1070 1134 1258 1354 1433 1547 1576 1578 1581 3240 3250 3264 3761 3762 3763 3836 3836 3840", "B3LYP-D4_atoms_Å": "Cu 0.000 0.000 0.000; C -2.346 -2.540 2.326; C -1.216 -1.954 1.832; N -1.442 -0.987 0.870; C -2.730 -0.835 0.631; S -3.732 -1.862 1.566; H -2.432 -3.318 3.083; H -0.194 -2.186 2.132; H -3.140 -0.128 -0.091; O 0.610 0.129 -2.086; O 1.999 -0.932 0.545; O 0.577 2.075 0.225; H 0.664 -0.737 -2.520; H -0.009 0.639 -2.632; H 1.977 -1.328 1.430; H 2.718 -0.281 0.586; H 0.586 2.391 1.142; H 1.473 2.248 -0.106", "forms_compared_with_outer_waters": {"about": "Each is from its own search, and as DFT left it. Their free energies are by ωB97M-V and the learned potential's vibrations, and are unsure by about 10 kJ/mol. ", "forms": [{"form": "[Cu(C₃H₃NS)(H₂O)₃]⁺", "spin": "singlet", "shape": "tetrahedral", "donors": {"ring N of C₃H₃NS": 1, "H₂O": 3}, "free_energy_kJ_per_mol": 0}, {"form": "[Cu(C₃H₃NS)(H₂O)₂]⁺", "spin": "singlet", "shape": "T-shaped", "donors": {"ring N of C₃H₃NS": 1, "H₂O": 2}, "free_energy_kJ_per_mol": 1}]}, "its_clusters_with_outer_waters": [{"hydrogen_bonds_given_to_the_outer_waters": 6, "hydrogen_bonds_taken_from_them": 3, "ωB97M-V_charge_on_them_e": 0.22, "B3LYP-D4_bonds_to_the_centre_Å": {"ring N of C₃H₃NS": [1.963], "H₂O": [2.118, 2.136, 2.385]}, "ωB97M-V_chemical_potential_less_that_with_no_outer_waters_kJ_per_mol": 0.1}], "the_first_cluster's_B3LYP-D4_atoms_Å": "Cu 0.000 0.000 0.000; C -3.379 0.082 2.455; C -2.055 0.028 2.123; N -1.805 -0.081 0.768; C -2.922 -0.114 0.072; S -4.338 -0.008 1.029; H -3.828 0.168 3.443; H -1.220 0.064 2.822; H -2.963 -0.189 -1.015; O 0.428 0.356 -2.062; O 1.783 -0.984 0.581; O 0.735 2.170 0.663; H 0.863 -0.392 -2.539; H -0.414 0.579 -2.551; H 1.719 -1.117 1.559; H 2.515 -0.324 0.473; H 1.323 2.058 1.444; H 1.334 2.385 -0.079; O -1.757 3.260 0.754; H -1.669 4.205 0.946; H -0.831 2.912 0.739; O 3.803 0.835 0.258; H 4.465 0.267 -0.199; H 3.421 1.404 -0.443; O -1.107 2.252 -5.639; H -0.723 3.133 -5.504; H -1.837 2.401 -6.261; O 2.616 1.571 2.628; H 3.245 1.347 1.905; H 3.061 2.231 3.180; O 2.341 2.189 -1.729; H 1.580 1.593 -1.969; H 2.226 3.009 -2.231; O 1.592 -0.898 3.307; H 1.995 0.000 3.253; H 2.223 -1.428 3.818; O -3.096 2.827 -1.590; H -3.182 3.694 -2.012; H -2.594 2.998 -0.753; O 1.923 -1.582 -3.254; H 2.330 -2.121 -2.523; H 1.605 -2.211 -3.919; O 3.123 -2.728 -1.115; H 2.602 -2.243 -0.435; H 3.963 -2.223 -1.166; O -1.856 1.015 -3.255; H -2.294 1.684 -2.673; H -1.640 1.488 -4.089; O 5.248 -0.885 -1.347; H 6.204 -0.976 -1.475; H 4.897 -0.429 -2.157; O 3.922 0.373 -3.358; H 3.482 1.079 -2.841; H 3.218 -0.304 -3.474"}], "run_times": ["a search by a learned potential (OrbMol-v2, with a cheap continuum), with single points by B3LYP-D4 in C-PCM water in PySCF, 3 runs (3 to 16 atoms): 18 to 95 s each on 8 vCPUs (AMD EPYC, Intel Xeon).", "relaxation of the likeliest forms by B3LYP-D4 in C-PCM water, in PySCF, 3 runs (3 to 13 atoms): 17 to 305 s each on 4 vCPUs (AMD EPYC).", "a search by a learned potential (OrbMol-v2, with a cheap continuum), with single points and forces by B3LYP-D4 in C-PCM water in PySCF, 2 runs (13 to 21 atoms): 83 to 265 s each on 8 vCPUs (AMD EPYC).", "vibrations by B3LYP-D4 in C-PCM water, in PySCF, 6 runs (3 to 13 atoms): 5 to 393 s each on 4 vCPUs (AMD EPYC, Intel Xeon).", "def2-TZVPD single points in PySCF, in four functionals in SMD water, and in ωB97M-V also in C-PCM and a vacuum, 9 runs (3 to 18 atoms): 11 to 443 s each on 4 vCPUs (AMD EPYC).", "a search of outer waters by a learned potential (OrbMol-v2, with a cheap continuum), 9 runs (44 to 54 atoms): 643 to 1,327 s each on 32 vCPUs (AMD EPYC, Intel Xeon).", "relaxation with outer waters by B3LYP-D4 in C-PCM water, in PySCF, 9 runs (44 to 54 atoms): 387 to 1,367 s each on 16 vCPUs (AMD EPYC, Intel Xeon).", "def2-TZVPD single points in PySCF, in three functionals in SMD water, 8 runs (44 to 51 atoms): 458 to 1,271 s each on 16 vCPUs (AMD EPYC, Intel Xeon).", "vibrations with outer waters by B3LYP-D4 in C-PCM water, in PySCF, 9 runs (44 to 54 atoms): 1,102 to 2,294 s each on 32 vCPUs (AMD EPYC, Intel Xeon).", "relaxation of the likeliest forms by B3LYP-D4 in C-PCM water, in PySCF (21 atoms): 555 s on 8 vCPUs (AMD EPYC).", "vibrations by B3LYP-D4 in C-PCM water, in PySCF, 2 runs (15 to 18 atoms): 210 to 361 s each on 16 vCPUs (AMD EPYC).", "def2-TZVPD single points in PySCF, in three functionals in SMD water (54 atoms): 1,052 s on 32 vCPUs (Intel Xeon)."]}